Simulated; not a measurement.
{"formula": "KCaMnCl6", "space_group": "C2/c", "property": "band gap", "method": {"name": "HSE06, without phonons or spin–orbit coupling", "program": "dft", "known_error": "In our tests on 44 magnetic insulators of 3d metals, HSE06 missed the measured gap, mostly an edge of absorption, by 0.7 eV on average, and was usually too wide."}, "notes": ["The least direct gap is taken within one spin.", "HSE06's band edges were sought on its k-mesh, at points where the ground state's bands lie at or near their edges, and where its own levels pointed to a narrower gap. So a place that symmetry doesn't fix is usually taken from those bands, and is only rough.", "Coordinates of k are in the reciprocal axes of the conventional cell.", "The remaining notes are on the crystal's structure and ground state.", "r²SCAN+U+rVV10 can choose the wrong magnetic order, or give one to a crystal that really has none."], "caution": "The crystal's structure or ground state is in some doubt; see the notes after the results.", "structure": {"cell": {"a": 6.948, "b": 11.243, "c": 12.984, "beta": 92.86}, "sites": [["K", "4a", 0, 0, 0], ["Ca", "4e", 0, 0.3204, 0.25], ["Mn", "4e", 0, 0.6653, 0.25], ["Cl", "8f", 0.1308, 0.4824, 0.8575], ["Cl", "8f", 0.1603, 0.1919, 0.8527], ["Cl", "8f", 0.2113, 0.1733, 0.3673]], "relaxed_in": "r²SCAN+U+rVV10 (U = 1.7 eV on Mn)", "starting_structure": "a calculated one from the Alexandria database"}, "values": {"band_gap_eV": 1.81, "gap_type": "indirect", "valence_top_at": "Γ", "conduction_bottom_at": "zone-boundary point k = (0, 1, 0)", "least_direct_gap_eV": 1.87, "least_direct_gap_at": "near k = (0, 0.62, 0)", "sizes_of_the_largest_moments_within_atomic_spheres_μB": {"Mn": 3.76}}, "ground_state": {"method": "r²SCAN+U+rVV10", "program": "dft", "energy_above_hull_meV_per_atom": 53, "band_gap_eV": 0.7, "magnetic_order": "ferromagnetic", "kind_of_order_is_decided_in_this_method": false}, "notes_on_the_results": {"notes": ["Both edges belong to the majority spin.", "The remaining notes are on the crystal's structure and ground state.", "The crystal's relaxation began in space group P-31c with 18 atoms in the primitive cell, and didn't keep that symmetry.", "The magnetic order is undecided, since the lowest states are too close to rank with confidence.", "The gap depends on the order: in r²SCAN+U+rVV10 and on the same k-points, another state, with opposed spins and no net moment, has a gap that is 0.07 eV wider."]}, "run_times": {"this_property": ["HSE06 single point with band energies (18 atoms, 18 k-points, bands at 6 k-points, spin-polarised): 73 s on 16 vCPUs (Intel Xeon)."]}}